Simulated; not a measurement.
{"formula": "K2CuF8", "space_group": "C2/m", "property": "Bader charges", "method": {"name": "r²SCAN, with Bader's analysis of the density", "program": "our DFT code", "known_error": "In our tests on over 100 crystals, our DFT code's and VASP's mean charges of an element differed by 0.01 e in the median, and by about 0.3 e at most, in perchlorates, where our DFT code's match a calculation with all the electrons."}, "notes": ["Sites are numbered by element in the order of the structure's list, and are given only where an element's atoms differ by 0.05 e or more.", "A Bader charge is not an oxidation state: in a salt it's usually smaller, and in an alloy it also counts how the atoms share the space.", "Our own script averages the atoms' charges, and gives any maximum of the density on a bond between two like atoms of a non-metal or metalloid to those atoms.", "The remaining notes are on the crystal's structure and ground state.", "r²SCAN can choose the wrong magnetic order, or give one to a crystal that really has none."], "caution": "The crystal's structure or ground state is in some doubt; see the notes after the results.", "structure": {"cell": {"a": 10.052, "b": 5.389, "c": 6.974, "beta": 116.49}, "sites": [["K", "4i", 0.2475, 0, 0.7241], ["Cu", "2a", 0, 0, 0], ["F", "4i", 0.1562, 0, 0.293], ["F", "4i", 0.4827, 0, 0.39], ["F", "8j", 0.0956, 0.231, 0.9304]], "relaxed_in": "r²SCAN", "starting_structure": "a calculated one from the Alexandria database"}, "values": {"mean_charges_e": {"K": 0.92, "Cu": 1.82, "F": -0.46}, "charges_of_unlike_sites_e": {"F1": -0.68, "F2": -0.02, "F3": -0.56}, "mean_basin_volumes_Å3": {"K": 20.3, "Cu": 6.4, "F": 14.9}}, "ground_state": {"method": "r²SCAN", "program": "our DFT code", "energy_above_hull_meV_per_atom": 46, "magnetic_order": "ferromagnetic", "kind_of_order_is_decided_in_this_method": false}, "notes_on_the_results": {"notes": ["The remaining notes are on the crystal's structure and ground state.", "The magnetic order is undecided, since the lowest states are too close to rank with confidence.", "The gap depends on the order: in r²SCAN and on the same k-points, another state, with opposed spins and no net moment, has a gap that is 0.12 eV wider.", "Without a U, the gap in r²SCAN of a compound with moments on an open d shell can be several times too narrow."]}, "run_times": {"this_property": ["Our DFT code, r²SCAN single point with Bader charges (11 atoms, 240 k-points, spin-polarised): 30 s on 16 vCPUs (Intel Xeon)."]}}